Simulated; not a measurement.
{"formula": "Ba4TiN4", "space_group": "P-1", "property": "electric field gradients and quadrupole couplings", "method": {"name": "r²SCAN", "program": "dft", "known_error": "In our tests on 74 crystals, 83 quadrupole couplings of various elements lay typically 10% from the measured ones, and within 25% four times in five, though small ones can be far off."}, "notes": ["The gradients are for atoms at rest. Vzz is the tensor's principal value of largest size. A coupling is the size of eQVzz/h, for the isotope's tabulated quadrupole moment Q (Stone, IAEA, INDC(NDS)-0833, 2021). A site's number counts its element's sites in the structure's order.", "The remaining notes are on the crystal's structure and ground state.", "The gap in r²SCAN is typically 20 to 30% too narrow, by our tests."], "caution": "Some of these results are doubtful; see the notes after them.", "structure": {"cell": {"a": 6.716, "b": 6.79, "c": 9.646, "alpha": 72.2, "beta": 79.42, "gamma": 66}, "sites": [["Ba", "2i", 0.2114, 0.005, 0.0617], ["Ba", "2i", 0.2471, 0.7304, 0.4604], ["Ba", "2i", 0.2697, 0.0766, 0.6542], ["Ba", "2i", 0.2914, 0.5245, 0.8797], ["Ti", "2i", 0.2312, 0.3381, 0.2562], ["N", "2i", 0.035, 0.1746, 0.3177], ["N", "2i", 0.0755, 0.6388, 0.1373], ["N", "2i", 0.4004, 0.3141, 0.4113], ["N", "2i", 0.4591, 0.1807, 0.1267]], "relaxed_in": "r²SCAN", "starting_structure": "a calculated one from the Materials Project"}, "values": {"sites": {"Ba1": {"Vzz_1e21_V_per_m2": 17.5, "asymmetry": 0.65, "isotope": "137Ba", "quadrupole_coupling_size_MHz": 99.6, "highest_NQR_line_MHz": 53.2}, "Ba2": {"Vzz_1e21_V_per_m2": -19.7, "asymmetry": 0.3, "isotope": "137Ba", "quadrupole_coupling_size_MHz": 112, "highest_NQR_line_MHz": 56.9}, "Ba3": {"Vzz_1e21_V_per_m2": 13.2, "asymmetry": 0.37, "isotope": "137Ba", "quadrupole_coupling_size_MHz": 75.5, "highest_NQR_line_MHz": 38.6}, "Ba4": {"Vzz_1e21_V_per_m2": 19.6, "asymmetry": 0.6, "isotope": "137Ba", "quadrupole_coupling_size_MHz": 112, "highest_NQR_line_MHz": 59.1}, "Ti": {"Vzz_1e21_V_per_m2": -2.88, "asymmetry": 0.97, "isotope": "49Ti", "quadrupole_coupling_size_MHz": 17.2, "highest_NQR_line_MHz": 3.32}, "N1": {"Vzz_1e21_V_per_m2": -1.59, "asymmetry": 0.77, "Vzz_axis": "at 21° to its shortest bond (to Ti)", "isotope": "14N", "quadrupole_coupling_size_MHz": 0.785, "highest_NQR_line_MHz": 0.741}, "N2": {"Vzz_1e21_V_per_m2": -2.97, "asymmetry": 0.11, "Vzz_axis": "towards a neighbouring Ti", "isotope": "14N", "quadrupole_coupling_size_MHz": 1.47, "highest_NQR_line_MHz": 1.14}, "N3": {"Vzz_1e21_V_per_m2": -2.06, "asymmetry": 0.84, "Vzz_axis": "towards a neighbouring Ti", "isotope": "14N", "quadrupole_coupling_size_MHz": 1.02, "highest_NQR_line_MHz": 0.975}, "N4": {"Vzz_1e21_V_per_m2": 2.05, "asymmetry": 0.68, "Vzz_axis": "at 84° to its shortest bond (to Ti)", "isotope": "14N", "quadrupole_coupling_size_MHz": 1.01, "highest_NQR_line_MHz": 0.933}}}, "ground_state": {"method": "r²SCAN", "program": "dft", "energy_above_hull_meV_per_atom": 44, "magnetic_order": "none"}, "notes_on_the_results": {"notes": ["By Löwdin's projections, N2's p orbital along the axis of Vzz holds 1.42 electrons, and the two across it 1.37 each on average; N3's p orbital along the axis of Vzz holds 1.42 electrons, and the two across it 1.38 each on average; N4's p orbital along the axis of Vzz holds 1.36 electrons, and the two across it 1.40 each on average. These counts move charge from anions to cations, so they compare only between sites with like neighbours, and to about 0.03 electron. In our tests an imbalance of under 0.2 electron followed the gradient poorly.", "Where the asymmetry is near 1, Vzz's sign and axis say little."]}, "run_times": {"this_property": ["r²SCAN single point with electric field gradients (18 atoms, 120 k-points): 19 s on 16 vCPUs (AMD EPYC).", "r²SCAN single point (18 atoms, 120 k-points): 19 s on 16 vCPUs (AMD EPYC).", "Together these used 10 vCPU-minutes."]}}